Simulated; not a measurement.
{"material": "amorphous SiO₂/largely crystalline HfO₂ with an oxide layer of 50% B and 50% Ca", "family": "dipole layers between amorphous silica and largely crystalline hafnia", "design": {"dopant": "Ca", "codopant": "B", "share": 50}, "added_cations_1e14_per_cm2": {"B": 3.63, "Ca": 3.63}, "method": "Learned potentials made this structure. NEP89 quenched the two films, and PET-MAD relaxed them, and then, with every mass set to 25 u, melted the middle of the stack at 5000 K, held it at 3200 K for 4.5 ps, cooled it to 1400 K in 9 ps and then to 100 K, and relaxed it. r²SCAN at 500 eV (PAW, Γ point, dipole correction) then relaxed it for up to 12 steps, towards 0.12 eV/Å. Atoms tagged 0 stayed where the potentials put them, and those tagged 2 moved as one body. The undoped stacks' and crystalline oxides' values were calculated beforehand in the DFT code, with the same PAW files. A threshold shift is the vacuum step of a blank, which is the same stack with a layer of HfO₂, less this stack's.", "check_against_measurements": "This method missed its check: for six elements, differences between mean shifts were 0.32 V off, where 0.25 was allowed and predicting no change gives 0.44. That supports a large change's direction, and not its size. The other quantities are unchecked. No measured shift was compared for B. No measured shift was compared for Ca.", "limits": "There is no silicon channel, gate metal or fixed charge, and the layer was put at the interface by hand. The potentials have no explicit long-range electrostatics. PET-MAD's energies favour large dipoles more than r²SCAN's do, so it probably exaggerates differences between layers. The slab's free faces can set its gap. The melt's height is fixed by an assumed volume for each oxide, which the added thickness mostly repeats.", "note": "This is one small glass. Its step scatters from glass to glass by 0.6 to 1.2 V, depending on the layer, so only the mean of many is a prediction. A state's shares are as the DFT code divides it among the atoms, and another division would give other shares.", "zero_of_the_shifts": "The blank only adds HfO₂ to HfO₂, which should shift nothing, yet its vacuum step lies 0.26 ± 0.05 V from that of the stack with no layer, for an unknown cause. So the zero of these shifts is unsure by about that much, and those from the blank were mostly more negative than the measured ones.", "threshold_shift_of_all_cells_V": {"mean": -0.657, "standard_error": 0.076, "cells": 128, "mean_from_the_stack_with_no_layer": -0.392}, "r2SCAN": {"vacuum_step_hafnia_less_silica_eV": 0.388, "slab_gap_eV": 3.572, "highest_filled_state_shares": {"O": 0.94, "Si": 0.0, "Hf": 0.03, "Ca": 0.02, "B": 0.0}, "lowest_empty_state_shares": {"O": 0.68, "Si": 0.28, "Hf": 0.0, "Ca": 0.03, "B": 0.01}, "threshold_shift_V": -1.272, "largest_force_left_eV_per_angstrom": 0.094, "dopants": {"B": {"effective_coordination_number": 2.7, "oxygen_bond_angstrom": 1.348, "share_of_its_oxygens_on_Si": 0.1, "share_of_its_oxygens_on_Hf": 0.5}, "Ca": {"effective_coordination_number": 4.17, "oxygen_bond_angstrom": 2.311, "share_of_its_oxygens_on_Si": 0.2, "share_of_its_oxygens_on_Hf": 0.6}}, "Si_O_Si_bridges": 47, "oxygens_on_one_Si": 2, "O_O_bonds": 0}, "structure_from_the_learned_potentials": {"cell_angstrom": [10.5, 10.5, 29.0], "elements": "O Si O O O O Si O O O Si O O Si O O Si Si Si O O Si O O O Si Si O Si O O O Si O O Si Si O O Si O Si O Si O O O O Si Si O O Si O O Si O O Si O O O O O O O Si O O O Si O O O Hf O O O O O Hf O O Hf O O Hf O O O Hf O O O Hf O O O Hf O Hf O O O O O O O O O O O Hf O O Hf Hf Hf O O Hf O O Hf Hf Hf Hf Hf Hf Hf O O O Hf Hf Hf O O O O O O Hf O Ca B O Ca O B O O O B O O B O O O Ca Ca", "tags": "010010001011001101110100101100110100100110001000000100100001011101101111112212221112112212212112212111222112122222112122222121222111111121111212111111111111111111", "positions_angstrom": [[7.891, 5.193, 6.537], [9.287, 1.842, 10.671], [6.822, 0.282, 8.267], [1.609, 0.13, 8.218], [2.13, 1.13, 10.358], [0.536, 1.276, 6.096], [8.693, 3.921, 7.201], [8.406, 7.182, 8.238], [3.546, 8.845, 12.185], [0.491, 7.145, 8.131], [8.721, 4.708, 10.315], [7.799, 1.714, 10.084], [2.058, 3.404, 5.587], [9.74, 7.282, 9.177], [9.602, 6.108, 10.342], [6.953, 8.96, 10.241], [4.563, 2.6, 8.476], [2.285, 8.074, 11.555], [3.021, 5.226, 11.859], [7.168, 4.975, 10.773], [5.439, 8.671, 7.97], [9.902, 9.392, 11.399], [3.94, 5.146, 5.448], [1.858, 6.798, 5.858], [2.901, 5.22, 10.208], [4.308, 0.776, 6.147], [5.899, 5.929, 11.202], [0.901, 8.922, 11.9], [6.03, 9.64, 9.121], [7.02, 7.79, 6.064], [6.079, 9.628, 12.659], [4.049, 0.876, 12.208], [7.302, 1.797, 8.533], [9.813, 8.743, 9.906], [4.41, 7.724, 5.703], [0.564, 7.515, 6.534], [7.058, 8.636, 11.83], [9.622, 7.086, 5.906], [4.414, 2.258, 5.398], [3.761, 1.013, 10.606], [9.712, 0.537, 11.579], [1.221, 1.483, 9.02], [6.127, 2.892, 8.574], [3.434, 6.524, 6.184], [4.695, 5.269, 12.121], [3.928, 3.719, 7.521], [5.436, 10.142, 5.79], [4.317, 1.161, 7.739], [8.194, 6.815, 6.658], [3.628, 3.622, 5.932], [8.135, 2.38, 7.249], [2.237, 6.628, 12.289], [0.884, 2.815, 6.516], [3.536, 6.479, 7.794], [10.188, 1.639, 9.363], [1.424, 10.497, 6.596], [8.848, 4.271, 8.762], [2.868, 0.084, 5.859], [5.616, 8.594, 6.354], [9.386, 3.418, 11.17], [0.703, 9.109, 6.277], [6.574, 7.12, 12.078], [2.451, 4.146, 12.863], [4.746, 10.35, 9.953], [10.112, 3.799, 6.428], [4.147, 2.48, 10.024], [3.537, 6.511, 9.4], [1.507, 2.741, 8.033], [5.106, 6.545, 9.913], [8.633, 8.797, 12.255], [4.502, 9.948, 12.868], [2.669, 7.795, 9.987], [4.922, 7.963, 15.388], [6.69, 8.703, 19.921], [10.135, 0.644, 22.072], [8.388, 10.027, 21.785], [10.138, 0.852, 19.854], [6.636, 9.705, 23.597], [8.386, 7.304, 21.593], [8.383, 2.054, 21.586], [10.079, 4.84, 17.933], [5.111, 3.69, 17.695], [8.449, 6.229, 17.978], [4.884, 8.558, 23.174], [10.122, 6.121, 19.926], [8.288, 0.9, 17.972], [1.384, 8.56, 23.178], [1.384, 4.781, 21.788], [4.943, 0.932, 17.968], [4.884, 10.028, 21.782], [8.384, 3.305, 23.172], [6.62, 3.48, 19.683], [8.385, 4.779, 21.786], [0.808, 3.088, 17.468], [8.418, 7.543, 19.488], [3.136, 2.013, 23.541], [3.139, 7.264, 23.55], [6.444, 3.673, 14.101], [6.635, 5.893, 22.076], [3.12, 0.916, 19.898], [9.904, 10.093, 17.941], [2.682, 3.602, 16.126], [4.882, 4.78, 21.786], [6.631, 7.265, 23.545], [6.634, 2.013, 23.539], [3.178, 6.158, 20.024], [3.01, 3.37, 19.129], [4.881, 7.305, 21.59], [2.91, 8.598, 19.388], [4.882, 2.054, 21.586], [10.131, 2.011, 23.544], [1.384, 10.029, 21.785], [3.134, 0.644, 22.07], [1.381, 7.307, 21.595], [0.929, 2.3, 15.198], [8.394, 2.369, 19.424], [8.386, 8.557, 23.176], [3.368, 4.861, 17.67], [3.133, 9.706, 23.598], [1.381, 2.056, 21.588], [4.883, 3.305, 23.171], [10.136, 9.704, 23.601], [10.132, 7.262, 23.554], [1.421, 7.166, 19.52], [10.134, 5.895, 22.079], [1.28, 2.126, 19.352], [1.383, 3.307, 23.174], [6.636, 0.642, 22.07], [3.133, 5.895, 22.078], [6.63, 10.127, 18.478], [10.342, 8.534, 19.152], [3.045, 9.282, 16.321], [6.62, 0.961, 19.976], [6.671, 4.972, 18.163], [4.864, 7.536, 19.536], [4.87, 2.407, 19.365], [6.634, 4.453, 23.599], [6.694, 6.18, 19.889], [8.141, 8.853, 17.843], [10.183, 3.401, 19.616], [4.864, 6.165, 18.145], [10.134, 4.452, 23.602], [3.315, 10.154, 18.216], [3.132, 4.453, 23.601], [0.353, 4.356, 14.171], [4.042, 8.992, 15.434], [1.532, 5.842, 18.0], [8.692, 7.226, 15.986], [4.132, 5.73, 15.777], [7.559, 4.212, 13.902], [8.677, 4.734, 13.639], [8.316, 3.719, 17.83], [10.204, 9.435, 16.13], [1.477, 2.946, 16.251], [10.143, 5.397, 16.036], [4.106, 9.998, 14.432], [5.191, 6.621, 15.829], [5.024, 8.95, 18.063], [1.418, 0.508, 17.836], [6.476, 6.257, 16.125], [4.233, 3.942, 14.407], [1.362, 0.077, 15.359]]}, "structure_after_r2SCAN": {"cell_angstrom": [10.5, 10.5, 29.0], "elements": "O Si O O O O Si O O O Si O O Si O O Si Si Si O O Si O O O Si Si O Si O O O Si O O Si Si O O Si O Si O Si O O O O Si Si O O Si O O Si O O Si O O O O O O O Si O O O Si O O O Hf O O O O O Hf O O Hf O O Hf O O O Hf O O O Hf O O O Hf O Hf O O O O O O O O O O O Hf O O Hf Hf Hf O O Hf O O Hf Hf Hf Hf Hf Hf Hf O O O Hf Hf Hf O O O O O O Hf O Ca B O Ca O B O O O B O O B O O O Ca Ca", "tags": "010010001011001101110100101100110100100110001000000100100001011101101111112212221112112212212112212111222112122222112122222121222111111121111212111111111111111111", "positions_angstrom": [[7.891, 5.193, 6.537], [9.306, 1.83, 10.652], [6.822, 0.282, 8.267], [1.609, 0.13, 8.218], [2.138, 1.137, 10.352], [0.536, 1.276, 6.096], [8.693, 3.921, 7.201], [8.406, 7.182, 8.238], [3.593, 8.9, 12.231], [0.491, 7.145, 8.131], [8.768, 4.701, 10.321], [7.813, 1.715, 10.077], [2.058, 3.404, 5.587], [9.74, 7.282, 9.177], [9.641, 6.105, 10.327], [7.001, 8.951, 10.188], [4.563, 2.6, 8.476], [2.375, 8.093, 11.564], [3.106, 5.239, 11.841], [7.223, 4.963, 10.77], [5.439, 8.671, 7.97], [9.968, 9.39, 11.375], [3.94, 5.146, 5.448], [1.858, 6.798, 5.858], [2.959, 5.239, 10.192], [4.308, 0.776, 6.147], [5.971, 5.939, 11.167], [0.966, 8.912, 11.846], [6.03, 9.64, 9.121], [7.02, 7.79, 6.064], [6.17, 9.69, 12.557], [4.109, 0.918, 12.186], [7.302, 1.797, 8.533], [9.837, 8.748, 9.88], [4.41, 7.724, 5.703], [0.564, 7.515, 6.534], [7.127, 8.648, 11.782], [9.622, 7.086, 5.906], [4.414, 2.258, 5.398], [3.771, 1.023, 10.601], [9.762, 0.529, 11.539], [1.221, 1.483, 9.02], [6.127, 2.892, 8.574], [3.434, 6.524, 6.184], [4.775, 5.291, 12.08], [3.928, 3.719, 7.521], [5.436, 10.142, 5.79], [4.317, 1.161, 7.739], [8.194, 6.815, 6.658], [3.628, 3.622, 5.932], [8.135, 2.38, 7.249], [2.34, 6.646, 12.283], [0.884, 2.815, 6.516], [3.536, 6.479, 7.794], [10.181, 1.626, 9.322], [1.424, 10.497, 6.596], [8.848, 4.271, 8.762], [2.868, 0.084, 5.859], [5.616, 8.594, 6.354], [9.438, 3.4, 11.133], [0.703, 9.109, 6.277], [6.631, 7.14, 12.031], [2.575, 4.133, 12.818], [4.755, 10.353, 9.947], [10.112, 3.799, 6.428], [4.142, 2.49, 10.016], [3.605, 6.522, 9.398], [1.507, 2.741, 8.033], [5.19, 6.52, 9.852], [8.696, 8.792, 12.22], [4.607, 10.001, 12.84], [2.792, 7.828, 9.999], [5.315, 8.069, 15.251], [7.176, 8.877, 19.758], [10.613, 0.8, 21.908], [8.866, 10.184, 21.622], [10.604, 1.004, 19.675], [7.114, 9.862, 23.433], [8.864, 7.46, 21.429], [8.861, 2.21, 21.422], [10.529, 5.008, 17.827], [5.552, 3.86, 17.584], [8.894, 6.385, 17.837], [5.362, 8.714, 23.01], [10.594, 6.286, 19.758], [8.759, 1.064, 17.804], [1.862, 8.716, 23.014], [1.862, 4.937, 21.624], [5.393, 1.094, 17.812], [5.362, 10.185, 21.619], [8.862, 3.461, 23.008], [7.088, 3.643, 19.539], [8.863, 4.935, 21.622], [1.203, 3.223, 17.356], [8.892, 7.705, 19.338], [3.614, 2.169, 23.378], [3.617, 7.42, 23.386], [6.689, 3.742, 13.872], [7.113, 6.049, 21.913], [3.591, 1.072, 19.75], [10.37, 10.258, 17.782], [3.122, 3.733, 16.11], [5.36, 4.936, 21.623], [7.109, 7.421, 23.381], [7.112, 2.169, 23.376], [3.658, 6.274, 19.807], [3.46, 3.524, 19.019], [5.359, 7.461, 21.426], [3.406, 8.754, 19.3], [5.36, 2.21, 21.422], [10.609, 2.168, 23.381], [1.862, 10.186, 21.621], [3.612, 0.8, 21.907], [1.859, 7.463, 21.432], [1.417, 2.409, 15.112], [8.86, 2.519, 19.275], [8.864, 8.713, 23.012], [3.824, 5.06, 17.632], [3.611, 9.862, 23.434], [1.859, 2.213, 21.424], [5.361, 3.461, 23.008], [10.614, 9.86, 23.437], [10.61, 7.418, 23.39], [1.891, 7.34, 19.365], [10.612, 6.051, 21.916], [1.736, 2.293, 19.22], [1.861, 3.463, 23.01], [7.114, 0.798, 21.906], [3.611, 6.051, 21.915], [7.106, 10.292, 18.314], [10.83, 8.69, 18.975], [3.418, 9.26, 16.316], [7.09, 1.128, 19.805], [7.136, 5.108, 18.036], [5.355, 7.702, 19.38], [5.335, 2.554, 19.222], [7.112, 4.609, 23.436], [7.166, 6.345, 19.735], [8.623, 9.01, 17.686], [10.638, 3.569, 19.506], [5.368, 6.36, 17.96], [10.612, 4.608, 23.438], [3.78, 10.302, 18.12], [3.61, 4.609, 23.438], [0.582, 4.361, 14.142], [4.387, 9.032, 15.402], [1.964, 6.014, 17.839], [9.107, 7.396, 15.876], [4.558, 5.839, 15.65], [7.802, 4.305, 13.742], [8.926, 4.831, 13.512], [8.78, 3.87, 17.693], [10.652, 9.612, 15.963], [1.924, 3.075, 16.179], [10.544, 5.544, 15.906], [4.34, 10.092, 14.416], [5.622, 6.721, 15.68], [5.495, 9.118, 17.914], [1.904, 0.657, 17.674], [6.922, 6.378, 15.912], [4.505, 4.036, 14.349], [1.873, 0.2, 15.282]]}, "run_times": ["melt and quench of 2 cells with the learned potential PET-MAD, 64 runs (162 atoms): 2,116 to 6,489 s each on 4 vCPUs (AMD EPYC, Intel Xeon).", "r²SCAN relaxation, 128 runs (162 atoms): 113 to 1,052 s each on 16 vCPUs (AMD EPYC, Intel Xeon).", "HSE06 single point, 4 runs (162 atoms): 430 to 796 s each on 16 vCPUs (AMD EPYC, Intel Xeon)."]}